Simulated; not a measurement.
{"formula": "Ca2PdSn6", "space_group": "Amm2", "property": "orbital make-up of the electronic states", "method": {"name": "r²SCAN, with Löwdin's projections of the states", "program": "our DFT code", "known_error": "In our tests on 61 crystals, our DFT code and VASP agreed within 0.05 eV on a centre and 1 point on a share nine times in ten, but another choice of orbitals often changes a share by 10 to 60% of itself, and typically moves a centre by 0.1 eV, or by 0.3 for an early metal's d and 0.7 for a metal's p."}, "notes": ["Our DFT code projects the states on free atoms' orbitals, made orthogonal by Löwdin's method, and our own script averages over energy, so counts and shares are approximate.", "A shell's centre is the mean energy of the middle 80% of its filled states, over all its element's atoms, and its marks are the means around their 10% and 90% points. Its count includes its share of the bonds, so a formally empty shell has one too.", "Energies are from the Fermi level, and states are counted down to −12 eV, or −17 for Sn 5s and Sn 5p. A shell may have gaps between its marks, so its centre is a mean and needn't be a level. Weight in a distant band can pull a mark far out, and the centre too.", "Densities of states are of both spins, and are converged to about 5%, except beside narrow peaks and in dips. Those at the Fermi level are averaged over about 0.1 eV, so beside a steep edge they take in its tail.", "The rest of the states lies in shells that aren't named, such as most elements' outer s, or in no orbital, as between the atoms. Most metals' empty p shells aren't projected on, so their neighbours' counts and shares take in part of that weight.", "The empty d shell of Ca is projected on for the shares, and not for the counts.", "The d shell of Ca is wide enough to take in part of the neighbours' states, so its weight at the Fermi level can be too high.", "These states are calculated without spin–orbit coupling, which would split Sn 5p.", "The remaining notes are on the crystal's structure and ground state.", "r²SCAN puts grey tin, the reference for Sn, about 0.1 eV per atom too far below white tin, the metal (against the real difference in Mehl et al., arXiv:2010.07168). So a metal's formation energy can be about 0.1 eV too high for each Sn atom, as our fit to measured intermetallics also finds, with a wide scatter. That changes its energy above the hull only where elemental Sn is a competing phase."], "structure": {"cell": {"a": 4.49, "b": 4.427, "c": 24.456}, "sites": [["Ca", "2a", 0, 0, 0], ["Ca", "2a", 0, 0, 0.3375], ["Pd", "2b", 0.5, 0, 0.5539], ["Sn", "2a", 0, 0, 0.6136], ["Sn", "2a", 0, 0, 0.7316], ["Sn", "2b", 0.5, 0, 0.115], ["Sn", "2b", 0.5, 0, 0.2332], ["Sn", "2b", 0.5, 0, 0.4475], ["Sn", "2b", 0.5, 0, 0.8746]], "relaxed_in": "r²SCAN", "starting_structure": "a calculated one from the Alexandria database"}, "values": {"filled_shells": {"Pd 4d": {"electrons_per_atom": 9.4, "centre_eV": -3.5, "lower_mark_eV": -4.8, "upper_mark_eV": -2.0}, "Sn 5s": {"electrons_per_atom": 1.5, "centre_eV": -7.17, "lower_mark_eV": -9.6, "upper_mark_eV": -2.7}, "Sn 5p": {"electrons_per_atom": 2.8, "centre_eV": -2.58, "lower_mark_eV": -6.9, "upper_mark_eV": -0.5}}, "states_at_the_fermi_level_per_eV_per_atom": 0.38, "mean_states_per_eV_per_atom_in_ranges_from_the_fermi_level": {"−1.5 to 0 eV": 0.55, "−0.3 to 0 eV": 0.42, "0 to 0.3 eV": 0.36, "0 to 1.5 eV": 0.32}, "shares_at_the_fermi_level_percent": {"Sn 5p": 65, "Ca 3d": 19, "Sn 5s": 7, "Pd 4d": 5, "the rest": 4}, "states_at_the_fermi_level_per_eV_per_atom_of_its_element": {"Ca 3d": 0.32, "Pd 4d": 0.18, "Sn 5s": 0.037, "Sn 5p": 0.37}}, "ground_state": {"method": "r²SCAN", "program": "our DFT code", "energy_above_hull_meV_per_atom": 50, "magnetic_order": "none"}, "notes_on_the_results": {"notes": ["Within 1.5 eV of the Fermi level the density of states, per eV and atom and averaged over about 0.1 eV, is highest (0.64) at −1.35 eV. Within 1.5 eV of the Fermi level it is lowest (0.23) at +0.75 eV."]}, "run_times": {"this_property": ["Our DFT code, r²SCAN single point with density of states, 2 runs (9 atoms, 8×8×8 k-mesh, 15×15×15 k-mesh for the density of states): 1.7 min each on 16 vCPUs (AMD EPYC).", "Of these, the runs added for the analysis of the shells (methods run: r²SCAN) used 27 vCPU-minutes.", "Of these, the runs added for the analysis of the Fermi level (methods run: r²SCAN) used 27 vCPU-minutes.", "A calculation may also rest on runs that weren't added for it."]}}